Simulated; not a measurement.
{"material": "amorphous Be₀.₇La₀.₃O₁.₁₅ on 4H-SiC", "family": "amorphous insulators on GaN and silicon carbide", "design": {"channel": "4H-SiC", "host": "Be", "guest": "La", "share": 0.3, "nitrogen": 0}, "what": "one cell of amorphous Be₀.₇La₀.₃O₁.₁₅", "formula": "Be42La18O69", "method": "Quenched from the melt with the learned potential PET-MAD, which also gave the vibrations, and relaxed with its cell in r²SCAN (our DFT code). The gap with vibrations is from one snapshot, so its difference from the gap at rest is noisy. A gap is at Γ. It passes over one filled level for every 20 anions, and up to as many empty ones that are spread over fewer than ten atoms. The optical permittivity is from r²SCAN in VASP.", "check_against_measurements": {"summary": "Barriers for holes were compared with 18 photoemission values from three groups, mostly of simple oxides on GaN. A change of insulator within one group's values was 0.63 eV off, against 1.03 eV for predicting no change, but among the metal oxides alone it was hardly better than predicting no change. Barriers for electrons failed the same check (1.6 eV off, no better than no change), and oxynitrides, the interface's own dipole and the other properties are unchecked.", "properties": {"barrier for holes": {"bar": "missed, with an error in a change of 0.63 eV, where 0.5 was allowed and predicting no change gives 1.03", "least_change_taken_as_resolved": "0.65 eV"}}, "failed": {"barrier for electrons": "an error in a change of 1.63 eV, against a bar of 0.50 and 1.60 for predicting no change"}}, "known_limit": "Against 12 measured cases on GaN and SiC, ten of this method's conduction edges were within about 0.8 eV, as often high as low. MgO's was about 3 eV too low, and that of an oxide of Al and Ti 1.5 eV too high. So a change in the barrier for electrons between insulators was no better than predicting none.", "caveats": ["By our own rule, a cell is partly crystallised if its cations' strongest Bragg peak is over half a perfect crystal's. Glassy ones have 0.15 to 0.4 of it, and some lie between.", "The hybrid's gaps of these glasses can miss those of real films by about 2 eV either way. Silica's is 9.9 eV against a measured 8.9 (Afanas'ev and Stesmans, 2000), and MgO's barriers on GaN are 2.3 eV for holes and 0.1 for electrons, against a measured 1.2 and 2.8 (Supardan and colleagues, 2019)."], "quench_ps": 14.7, "partly_crystallised": false, "density_g_cm3": 4.499, "optical_permittivity_zz": 3.384, "gap_ev": {"r2scan": 4.621, "hse06": 5.771, "dielectric_dependent_pbe0": 6.936, "dielectric_dependent_pbe0_with_vibrations": 6.345}, "cations": {"Be": {"anions_around": 3.619, "median_bond_angstrom": 1.618}, "La": {"anions_around": 7.167, "median_bond_angstrom": 2.498}}, "largest_force_left_ev_angstrom": 0.051, "structure_from_learned_potential": {"lattice_angstrom": [[11.355, 0.0, 0.0], [0.0, 11.355, 0.0], [0.0, 0.0, 11.355]], "sites_fractional": [["O", 0.7999, 0.6175, 0.2872], ["O", 0.1089, 0.1455, 0.6705], ["O", 0.2154, 0.7218, 0.9812], ["Be", 0.9414, 0.0748, 0.9139], ["O", 0.5477, 0.995, 0.6823], ["Be", 0.0495, 0.0957, 0.3071], ["O", 0.2143, 0.2863, 0.0555], ["O", 0.6452, 0.2824, 0.0891], ["Be", 0.7128, 0.7472, 0.5916], ["O", 0.9698, 0.15, 0.4176], ["O", 0.2284, 0.0525, 0.1138], ["O", 0.1752, 0.046, 0.349], ["O", 0.0845, 0.4479, 0.1175], ["O", 0.7306, 0.076, 0.1059], ["La", 0.4134, 0.7436, 0.5505], ["O", 0.8654, 0.1787, 0.8636], ["O", 0.154, 0.8852, 0.7537], ["Be", 0.8606, 0.4138, 0.3651], ["O", 0.601, 0.6839, 0.6228], ["La", 0.9159, 0.8003, 0.3124], ["Be", 0.8003, 0.9409, 0.5819], ["Be", 0.4369, 0.0394, 0.5943], ["O", 0.8515, 0.494, 0.0811], ["La", 0.4356, 0.7445, 0.9456], ["Be", 0.3594, 0.2479, 0.6569], ["Be", 0.2171, 0.7626, 0.7573], ["La", 0.4447, 0.07, 0.8656], ["La", 0.787, 0.095, 0.315], ["Be", 0.6268, 0.9018, 0.748], ["O", 0.0695, 0.646, 0.337], ["O", 0.0336, 0.1375, 0.0015], ["Be", 0.1504, 0.3409, 0.1806], ["Be", 0.247, 0.1624, 0.3736], ["Be", 0.7583, 0.203, 0.0724], ["O", 0.438, 0.5218, 0.5902], ["Be", 0.1636, 0.7598, 0.3589], ["O", 0.3482, 0.7394, 0.7493], ["La", 0.0465, 0.4718, 0.7507], ["La", 0.5063, 0.9898, 0.3378], ["Be", 0.2128, 0.1271, 0.7555], ["O", 0.0839, 0.5374, 0.5428], ["O", 0.912, 0.7324, 0.114], ["O", 0.5248, 0.5663, 0.8942], ["Be", 0.6052, 0.1108, 0.0614], ["O", 0.4825, 0.3546, 0.4547], ["Be", 0.1843, 0.1569, 0.0144], ["La", 0.7603, 0.8734, 0.0265], ["O", 0.9931, 0.3908, 0.3746], ["La", 0.1468, 0.9175, 0.9746], ["Be", 0.0755, 0.6495, 0.4721], ["Be", 0.1456, 0.3917, 0.9941], ["La", 0.1591, 0.971, 0.5536], ["O", 0.4798, 0.3039, 0.6885], ["O", 0.6957, 0.6721, 0.0749], ["La", 0.9001, 0.1627, 0.6229], ["Be", 0.0454, 0.2663, 0.3724], ["Be", 0.1389, 0.2645, 0.5924], ["O", 0.3349, 0.1147, 0.6783], ["Be", 0.4961, 0.2213, 0.4106], ["Be", 0.15, 0.623, 0.909], ["O", 0.9373, 0.9442, 0.9002], ["O", 0.1747, 0.2536, 0.4511], ["O", 0.9632, 0.0428, 0.2123], ["O", 0.2307, 0.1159, 0.886], ["La", 0.1956, 0.6183, 0.1686], ["Be", 0.9873, 0.4405, 0.5026], ["O", 0.7368, 0.0432, 0.5228], ["O", 0.3511, 0.9142, 0.2294], ["O", 0.844, 0.7262, 0.8923], ["La", 0.4064, 0.2844, 0.1554], ["Be", 0.6459, 0.3212, 0.2333], ["Be", 0.5613, 0.4383, 0.3818], ["La", 0.7216, 0.5485, 0.8909], ["O", 0.6295, 0.1418, 0.9231], ["O", 0.9351, 0.9543, 0.5977], ["O", 0.2113, 0.489, 0.9139], ["La", 0.9528, 0.7957, 0.7335], ["Be", 0.3789, 0.7757, 0.2721], ["O", 0.1351, 0.8423, 0.2472], ["O", 0.4814, 0.0764, 0.1051], ["Be", 0.6268, 0.096, 0.6013], ["O", 0.0117, 0.3687, 0.9309], ["Be", 0.9485, 0.2536, 0.9607], ["O", 0.3693, 0.9438, 0.5187], ["O", 0.7814, 0.3557, 0.2714], ["Be", 0.9313, 0.6891, 0.988], ["La", 0.5859, 0.643, 0.2404], ["O", 0.6008, 0.8767, 0.879], ["O", 0.291, 0.7013, 0.3617], ["Be", 0.818, 0.6214, 0.147], ["O", 0.0103, 0.335, 0.5986], ["Be", 0.5031, 0.3954, 0.5842], ["O", 0.3752, 0.1755, 0.3396], ["O", 0.4989, 0.7891, 0.3555], ["Be", 0.6254, 0.3179, 0.7155], ["O", 0.6713, 0.3402, 0.8501], ["O", 0.2526, 0.3346, 0.6497], ["Be", 0.2142, 0.9595, 0.2413], ["La", 0.2662, 0.4485, 0.4499], ["O", 0.8034, 0.7169, 0.4973], ["O", 0.8805, 0.2581, 0.0908], ["O", 0.5172, 0.1267, 0.5149], ["O", 0.3584, 0.9275, 0.9807], ["O", 0.6933, 0.1939, 0.6908], ["O", 0.6004, 0.2074, 0.3096], ["O", 0.8483, 0.5257, 0.7196], ["O", 0.7387, 0.8582, 0.6725], ["Be", 0.9836, 0.4793, 0.0281], ["Be", 0.5808, 0.5589, 0.5728], ["O", 0.6226, 0.5499, 0.4343], ["Be", 0.7787, 0.4788, 0.6149], ["Be", 0.7243, 0.2015, 0.833], ["O", 0.0199, 0.5956, 0.9588], ["Be", 0.7696, 0.5988, 0.4255], ["O", 0.4523, 0.2965, 0.9476], ["O", 0.4013, 0.6912, 0.1564], ["O", 0.8372, 0.478, 0.4884], ["Be", 0.3617, 0.9928, 0.1063], ["O", 0.1248, 0.6625, 0.7717], ["O", 0.7397, 0.9003, 0.2684], ["La", 0.3884, 0.4516, 0.8171], ["O", 0.5517, 0.4278, 0.2474], ["Be", 0.5894, 0.2854, 0.9516], ["Be", 0.8418, 0.3777, 0.151], ["O", 0.1103, 0.7802, 0.4976], ["O", 0.2591, 0.4086, 0.2536], ["Be", 0.9931, 0.1592, 0.1389], ["O", 0.6453, 0.4359, 0.6313], ["O", 0.077, 0.2289, 0.2355]]}, "structure_after_r2scan": {"lattice_angstrom": [[11.31, -0.038, -0.015], [-0.038, 11.576, 0.109], [-0.015, 0.109, 11.229]], "sites_fractional": [["O", 0.8002, 0.6158, 0.2884], ["O", 0.1083, 0.1414, 0.6685], ["O", 0.2095, 0.7238, 0.9757], ["Be", 0.9396, 0.0776, 0.9183], ["O", 0.5491, 0.001, 0.6873], ["Be", 0.0481, 0.0994, 0.3104], ["O", 0.2167, 0.2867, 0.0541], ["O", 0.6575, 0.2951, 0.0881], ["Be", 0.7087, 0.7454, 0.5904], ["O", 0.967, 0.1556, 0.4176], ["O", 0.2288, 0.0528, 0.1138], ["O", 0.1731, 0.0473, 0.352], ["O", 0.0883, 0.4464, 0.1172], ["O", 0.7308, 0.0767, 0.1048], ["La", 0.4079, 0.7404, 0.5494], ["O", 0.8651, 0.1808, 0.8649], ["O", 0.1449, 0.8807, 0.7551], ["Be", 0.8637, 0.4155, 0.363], ["O", 0.5966, 0.6814, 0.6218], ["La", 0.9133, 0.7973, 0.3148], ["Be", 0.7967, 0.9435, 0.5816], ["Be", 0.4374, 0.0399, 0.5963], ["O", 0.8512, 0.4917, 0.0818], ["La", 0.4338, 0.746, 0.9415], ["Be", 0.3612, 0.2467, 0.6574], ["Be", 0.2114, 0.7627, 0.7616], ["La", 0.4439, 0.0716, 0.867], ["La", 0.7868, 0.0949, 0.313], ["Be", 0.6261, 0.9043, 0.7483], ["O", 0.0705, 0.6475, 0.3349], ["O", 0.0347, 0.1407, 0.0022], ["Be", 0.1548, 0.3408, 0.1805], ["Be", 0.2439, 0.1635, 0.3735], ["Be", 0.7576, 0.2031, 0.069], ["O", 0.4364, 0.5179, 0.5892], ["Be", 0.1613, 0.7614, 0.3564], ["O", 0.3438, 0.7456, 0.7474], ["La", 0.0482, 0.4696, 0.7506], ["La", 0.5035, 0.9907, 0.3407], ["Be", 0.2137, 0.1292, 0.7538], ["O", 0.087, 0.5344, 0.5411], ["O", 0.9157, 0.7283, 0.113], ["O", 0.523, 0.5681, 0.8954], ["Be", 0.6063, 0.0966, 0.0571], ["O", 0.4851, 0.3529, 0.4542], ["Be", 0.1854, 0.1583, 0.0145], ["La", 0.7656, 0.871, 0.0238], ["O", 0.9967, 0.3925, 0.3734], ["La", 0.1422, 0.9189, 0.9775], ["Be", 0.0784, 0.6469, 0.4714], ["Be", 0.1477, 0.3929, 0.9944], ["La", 0.1601, 0.9684, 0.5568], ["O", 0.4811, 0.3034, 0.6893], ["O", 0.6975, 0.67, 0.0748], ["La", 0.9001, 0.1615, 0.6237], ["Be", 0.0458, 0.2688, 0.3726], ["Be", 0.1381, 0.2617, 0.5939], ["O", 0.3357, 0.1147, 0.6768], ["Be", 0.4963, 0.2213, 0.4107], ["Be", 0.1476, 0.6224, 0.9057], ["O", 0.9333, 0.9493, 0.9075], ["O", 0.1748, 0.253, 0.4523], ["O", 0.9635, 0.048, 0.2144], ["O", 0.2312, 0.1172, 0.8856], ["La", 0.1922, 0.6186, 0.1663], ["Be", 0.9897, 0.4388, 0.5023], ["O", 0.7344, 0.0466, 0.5243], ["O", 0.3488, 0.9155, 0.2318], ["O", 0.8481, 0.7268, 0.888], ["La", 0.4119, 0.2836, 0.1578], ["Be", 0.6486, 0.3235, 0.2334], ["Be", 0.5635, 0.4383, 0.3812], ["La", 0.7213, 0.5472, 0.8929], ["O", 0.63, 0.1464, 0.9255], ["O", 0.9324, 0.9525, 0.5917], ["O", 0.2131, 0.4918, 0.9131], ["La", 0.9498, 0.7851, 0.7192], ["Be", 0.3783, 0.7787, 0.2716], ["O", 0.1317, 0.8473, 0.2472], ["O", 0.4822, 0.072, 0.1037], ["Be", 0.6269, 0.1, 0.6029], ["O", 0.0127, 0.3684, 0.9319], ["Be", 0.9501, 0.2537, 0.9613], ["O", 0.3727, 0.942, 0.523], ["O", 0.7827, 0.3542, 0.2749], ["Be", 0.9337, 0.6864, 0.9857], ["La", 0.5837, 0.6437, 0.24], ["O", 0.6033, 0.8772, 0.8815], ["O", 0.2891, 0.7044, 0.3609], ["Be", 0.819, 0.6189, 0.1475], ["O", 0.0108, 0.3331, 0.6], ["Be", 0.5039, 0.3949, 0.584], ["O", 0.3732, 0.1756, 0.3411], ["O", 0.4996, 0.7911, 0.3547], ["Be", 0.6266, 0.3191, 0.7152], ["O", 0.6737, 0.341, 0.8494], ["O", 0.2523, 0.3291, 0.6539], ["Be", 0.2115, 0.9628, 0.2427], ["La", 0.2677, 0.4426, 0.4503], ["O", 0.8043, 0.7101, 0.5024], ["O", 0.8815, 0.2564, 0.0926], ["O", 0.5167, 0.1276, 0.5154], ["O", 0.3572, 0.9264, 0.9807], ["O", 0.6939, 0.1979, 0.6897], ["O", 0.5975, 0.2093, 0.3055], ["O", 0.8497, 0.5258, 0.7207], ["O", 0.7322, 0.8569, 0.6675], ["Be", 0.9835, 0.4768, 0.0297], ["Be", 0.5781, 0.5588, 0.5727], ["O", 0.6218, 0.5491, 0.4345], ["Be", 0.7801, 0.4784, 0.6153], ["Be", 0.7258, 0.2051, 0.8327], ["O", 0.019, 0.5917, 0.9581], ["Be", 0.7706, 0.5953, 0.4269], ["O", 0.4563, 0.2979, 0.9503], ["O", 0.3996, 0.6972, 0.1545], ["O", 0.8394, 0.4765, 0.4883], ["Be", 0.3603, 0.9912, 0.1062], ["O", 0.1221, 0.6597, 0.7665], ["O", 0.743, 0.8995, 0.2683], ["La", 0.3912, 0.447, 0.8196], ["O", 0.5551, 0.4299, 0.2458], ["Be", 0.594, 0.2867, 0.9547], ["Be", 0.8316, 0.3734, 0.1468], ["O", 0.106, 0.7777, 0.4983], ["O", 0.264, 0.408, 0.253], ["Be", 0.9941, 0.1633, 0.14], ["O", 0.6452, 0.4376, 0.6321], ["O", 0.0806, 0.2306, 0.2367]]}, "run_times": ["r²SCAN and HSE06 on the channel's crystal in our DFT code (8 atoms): 8 s on 16 vCPUs (Intel Xeon).", "melt, quench and vibrations of the glass with PET-MAD, 6 runs (129 atoms): 2,774 to 3,009 s each on 4 vCPUs (AMD EPYC).", "r²SCAN relaxation of the glass in our DFT code, 6 runs (129 atoms): 213 to 464 s each on 16 vCPUs (AMD EPYC, Intel Xeon).", "levels of the glass in our DFT code, once with HSE06 and twice with dielectric-dependent PBE0, 6 runs (129 atoms): 229 to 921 s each on 16 vCPUs (AMD EPYC, Intel Xeon).", "melt and quench of the insulator on the channel with PET-MAD, 10 runs (294 atoms): 1,230 to 1,752 s each on 16 vCPUs (AMD EPYC, Intel Xeon).", "r²SCAN relaxation of the stack in our DFT code, 10 runs (390 atoms): 127 to 499 s each on 16 vCPUs (AMD EPYC, Intel Xeon)."]}